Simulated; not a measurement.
{"formula": "Cs2TcCl6", "space_group": "Fm-3m", "property": "refractive index and optical absorption", "method": {"name": "r²SCAN+rVV10 by independent particles, moved to HSE06's gap, without excitons, local fields, phonons or spin–orbit coupling", "program": "dft", "known_error": "We have no test on magnets, and in our tests on 54 other crystals with direct gaps over 1.2 eV, it missed the refractive index measured below the gap by 3% on average."}, "notes": ["In a magnet one shift for all transitions is crude, and those within an ion's own shell, which colour many such crystals, are missing. Its magnetic order, with its orbitals, has less symmetry than the given structure, and so adds to any difference between polarisations. Domains, or warmth, would average that part out.", "The onsets share the error of HSE06's gap. In our one test on a magnet of a 4d or 5d metal HSE06's gap was about 2 eV wider than the measured one, and in 44 magnetic insulators of 3d metals it missed by 0.7 eV on average.", "The remaining notes are on the crystal's structure and ground state.", "Without a U, the gap in r²SCAN+rVV10 of a compound with moments on an open d shell can be several times too narrow.", "r²SCAN+rVV10 can choose the wrong magnetic order, or give one to a crystal that really has none."], "caution": "Some of these results are doubtful; see the notes after them.", "structure": {"cell": {"a": 10.16}, "sites": [["Cs", "8c", 0.25, 0.25, 0.25], ["Tc", "4a", 0, 0, 0], ["Cl", "24e", 0.2331, 0, 0]], "relaxed_in": "r²SCAN+rVV10", "starting_structure": "a calculated one from the Materials Project"}, "values": {"refractive_index_at_long_wavelengths": 1.87, "electronic_permittivity": 3.48, "refractive_index_at_589_nm": 1.92, "abbe_number": 19, "onset_of_direct_absorption_at_1_per_μm_eV": 3.5, "onset_above_band_gap_eV": 0.24, "onset_of_direct_absorption_at_10_per_μm_eV": 3.57, "direct_absorption_at_589_nm_per_μm": 0, "efficiency_of_an_ideal_solar_cell_0.5_μm_thick_by_direct_absorption_percent": 0.8}, "ground_state": {"method": "r²SCAN+rVV10", "program": "dft", "energy_above_hull_meV_per_atom": 0, "magnetic_order": "antiferromagnetic"}, "notes_on_the_results": {"notes": ["Every transition is moved up by 1.19 eV, which makes the least direct gap 3.35 eV, as in HSE06. The band gap in HSE06 is 3.26 eV, and without phonons nothing is absorbed between the two.", "The transition across r²SCAN+rVV10's least direct gap is forbidden or nearly so: its Kane energy 2|p|²/m is under 0.01 eV. The first transition at that point whose mean Kane energy is 1 eV or more lies 1.53 eV higher.", "The polarisations' onsets lie close together: their spread, from where one reaches 1 per μm to where all do, is 0.01 eV.", "Up to 10 eV, the mean ε₂, smoothed by 0.1 eV, has 6 peaks, of which the lowest in energy and the most prominent are 0.61 at 3.6 eV, 3.6 at 4.8 eV, 2.8 at 6.2 eV and 3.8 at 6.9 eV.", "The order of its spins splits polarisations that the given structure makes alike, so the spread of the onsets is unsure, and the birefringence may owe something to that order."]}, "run_times": {"this_property": ["HSE06 single point with band energies (18 atoms, 18 k-points, bands at 5 k-points, spin-polarised): 21 s on 16 vCPUs (AMD EPYC).", "r²SCAN+rVV10 single point with independent-particle optics (18 atoms, 108 k-points, 178 bands, k·p interpolation between the k-points, spin-polarised): 49 s on 16 vCPUs (AMD EPYC).", "r²SCAN+rVV10 single point with independent-particle optics (18 atoms, 108 k-points, 1 k-point for the optics, 44 empty bands, spin-polarised): 33 s on 16 vCPUs (AMD EPYC).", "Together these used 27 vCPU-minutes."]}}